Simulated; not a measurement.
{"formula": "CsLiHgTe2", "space_group": "I-4m2", "property": "point defect", "of": {"defect": "interstitial H"}, "method": {"name": "r²SCAN+rVV10 supercell at one k-point, searched from several starting structures in PBEsol, corrected for its size, and set against HSE06's band edges", "program": "VASP 6.6.1, with our DFT code for the band edges and the permittivity, and pydefect 0.10.1 for the correction", "known_error": "Hydrogen's levels were 0.07 eV from measured ones on average in eight semiconductors; formation energies were 0.5 eV off for Schottky and Frenkel pairs, nearly all in halides, and a like calculation of neutral oxygen vacancies was 0.8 eV off."}, "notes": ["Charges from +1 to −1 were calculated, in a supercell of 50 atoms whose images lie 10.7 Å apart. There, at one mean-value k-point, away from Γ, VASP relaxed ten defect structures with PBEsol, and then, with r²SCAN+rVV10, the best at each charge that the defect held. A relaxation stops, often at its first step in the second functional, once it is predicted to gain under 4 meV more in the first or 8 meV in the second, and that gain is counted. One that runs out of steps may have up to 50 meV left. The size correction (after Kumagai and Oba) uses a static permittivity of 10.1 to 13.8 by axis.", "H₂ is taken as no richer than at 1000 K and 1 bar, and all else is at 0 K.", "Only its likeliest places were calculated, so a lower one may have been missed. Only the nearest neighbours are listed, so longer bonds may be left out.", "The remaining notes are on the crystal's structure and ground state.", "Without spin–orbit coupling, a narrow gap in r²SCAN+rVV10 of a compound of Sb, Te, Hg or Tl can be too wide as well as too narrow.", "With spin–orbit coupling a gap in r²SCAN+rVV10 is usually too narrow, so it needn't be nearer the real one than the gap without."], "caution": "The crystal's structure or ground state is in some doubt; see the notes after the results.", "values": {"host_band_gap_eV": 1.5, "stable_charges": [1, -1], "transition_levels": [{"charges": "+1/-1", "above_valence_band_eV": 1.32, "below_conduction_band_eV": 0.18}], "formation_energy_with_fermi_level_at_valence_band_top_eV": {"+1": 0.8, "-1": 3.43}, "formation_energy_with_fermi_level_in_mid_gap_eV": 1.55, "growth_for_these_energies": {"favours_the_defect": "most", "chemical_potentials_from_elements_at_0_K_eV": {"H": -0.71}, "in_equilibrium_with": ["H₂ gas at 1000 K and 1 bar"]}}, "structure": {"cell": {"a": 4.621, "c": 15.528}, "sites": [["Cs", "2a", 0, 0, 0], ["Li", "2c", 0, 0.5, 0.25], ["Hg", "2d", 0, 0.5, 0.75], ["Te", "4e", 0, 0, 0.3593]], "relaxed_in": "r²SCAN+rVV10", "starting_structure": "a guess, made by putting other elements into another crystal's structure, and relaxing or resizing it with learned potentials"}, "ground_state": {"method": "r²SCAN+rVV10", "program": "our DFT code", "energy_above_hull_meV_per_atom": 0, "magnetic_order": "none"}, "notes_on_the_results": {"notes": ["Aligned by the mean electrostatic potential, HSE06's valence-band top lies 0.23 eV below r²SCAN+rVV10's, and its conduction-band bottom 0.17 eV above r²SCAN+rVV10's, whose gap is 1.10 eV with the supercell's settings. These values leave out spin–orbit coupling, which narrows the ground state's gap by 0.22 eV. Unless it is said below, a deep level stays put while those edges move, so its depth changes by that edge's shift.", "The level (+1/−1) takes more than one electron at once (negative U), and there the charge 0 lies 0.17 eV higher by a hydrogen-like estimate.", "At a charge of +1, it has 1 Te at 1.74 Å and 1 Li at 2.10 Å. At a charge of −1, it has 1 Te at 1.80 Å.", "The remaining notes are on the crystal's structure and ground state.", "Learned potentials relaxed some other structures of this formula and put them higher, and DFT didn't calculate them, so one may still be lower."]}, "run_times": {"this_property": ["Our DFT code, r²SCAN single point, 2 runs (5 atoms): 5 s (75 k-points) and 7 s (243 k-points) on 4 vCPUs (Intel Xeon).", "Our DFT code, r²SCAN single point with band energies, 3 runs (5 atoms): from 9 s (75 k-points, bands at 3 k-points) to 16 s (75 k-points, bands at 54 k-points) on 4 vCPUs (Intel Xeon), summing to 36 s.", "Our DFT code, HSE06 single point (5 atoms, 147 k-points): 51 s on 16 vCPUs (Intel Xeon).", "Our DFT code, r²SCAN DFPT Γ-point phonons, permittivity and Born charges with their ground state (5 atoms, 147 k-points, 588-point k-mesh for the density and further k-points of its own for the field's response): 61 s on 16 vCPUs (Intel Xeon).", "pydefect, finite-size charge corrections, 17 runs: 2 to 4 s each on 4 vCPUs (AMD EPYC), summing to 49 s.", "Its runs, timed or not, include those on the perfect crystal, and any on an element, but not those behind its hull of competing phases."]}}